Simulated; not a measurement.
{"formula": "ScRhO3", "space_group": "Pnma", "property": "band gap under pressure", "method": {"name": "r²SCAN, from cells of slightly less and more volume with the shape and atoms relaxed, at 0 K", "program": "dft", "known_error": "In our tests of r²SCAN on nine mostly stiff crystals without moments, the gap's dE/d ln V was on average 1.0 eV from the measured one and its dE/dP 7 meV per GPa, though a soft crystal's error per GPa can be many times that."}, "notes": ["The remaining notes are on the crystal's structure and ground state.", "In our tests on compounds of Rh, Ir, Pd, Pt or Au with oxygen or a halogen, the gap in r²SCAN was typically 30 to 50% narrower than HSE06's, which may itself be too wide."], "caution": "Some of these results are doubtful; see the notes after them.", "values": {"gap_slope_with_pressure_meV_per_GPa": 26.8, "gap_slope_with_log_volume_eV": -5.31, "least_direct_gap_slope_with_log_volume_eV": -3.29, "hydrostatic_bulk_modulus_GPa": 198}, "structure": {"cell": {"a": 5.48, "b": 7.48, "c": 5.061}, "sites": [["Sc", "4c", 0.082, 0.25, 0.4653], ["Rh", "4a", 0, 0, 0], ["O", "4c", 0.4304, 0.25, 0.6536], ["O", "8d", 0.1857, 0.5768, 0.6751]], "relaxed_in": "r²SCAN", "starting_structure": "a calculated one from the Materials Project"}, "ground_state": {"method": "r²SCAN", "program": "dft", "energy_above_hull_meV_per_atom": 22, "band_gap_eV": 1.43, "magnetic_order": "none"}, "notes_on_the_results": {"notes": ["With 2% less and more volume (steps of 0.02 in ln V), and the shape and atoms relaxed, the pressure changes by +4.14 and −3.80 GPa, which is a bulk modulus of 198 GPa. Each 1% of volume changes a by 0.05%, b by 0.60% and c by 0.35%.", "The r²SCAN gap changes by +108 meV when squeezed and by −104 meV when stretched, so dE/d ln V is −5.31 eV and dE/dP is 26.8 meV per GPa.", "The least direct gap changes by +68 meV when squeezed and by −64 meV when stretched, so its dE/d ln V is −3.29 eV and its dE/dP is 16.6 meV per GPa.", "Its elastic constants didn't settle whether the structure is mechanically stable, and these results are for it with its symmetry kept.", "The remaining notes are on the crystal's structure and ground state.", "Another structure of this formula, one from the Materials Project in space group P2_1/c, lies 20 meV per atom below the crystal."]}, "run_times": {"this_property": ["r²SCAN relaxation in a fixed cell, 6 runs (20 atoms, 200 k-points): from 7 s (1 step) to 22 s (3 steps) on 16 vCPUs, summing to 97 s.", "r²SCAN single point with band energies, 2 runs (20 atoms, 54 k-points, bands at 44 k-points): 23 s each on 4 vCPUs (Intel Xeon).", "r²SCAN single point with band energies (20 atoms, 54 k-points, bands at 56 k-points): 15 s on 16 vCPUs (Intel Xeon).", "Together these used 33 vCPU-minutes."]}}